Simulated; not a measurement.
{"formula": "CaAsS3", "space_group": "P2_1/c", "property": "elastic stiffness", "method": {"name": "r²SCAN, from the stresses under strains of about 1% with the atoms relaxed, at 0 K", "program": "dft", "known_error": "In our tests of r²SCAN on semiconductors and insulators without moments, the bulk modulus was typically 6% from the measured one (167 crystals), and the shear modulus 4%, mostly too high (57)."}, "notes": ["The constants are the independent ones, in Voigt's notation, with x along a and y in the plane of a and b.", "The first three moduli are a polycrystal's, as Hill's means of Reuss's and Voigt's bounds, and they give the sound speeds and the Debye temperature. The hydrostatic bulk modulus is a single crystal's, in the limit of zero pressure. The minimum conductivity is Cahill's estimate of what vibrations alone would carry in the same solid fully disordered, at high temperature, and isn't the crystal's.", "An elastically stable crystal can still have unstable vibrations.", "The remaining notes are on the crystal's structure and ground state.", "The gap in r²SCAN is typically 20 to 30% too narrow, by our tests."], "structure": {"cell": {"a": 6.731, "b": 7.373, "c": 11.407, "beta": 123.82}, "sites": [["Ca", "4e", 0.2137, 0.1201, 0.2565], ["As", "4e", 0.1474, 0.6151, 0.0712], ["S", "4e", 0.0791, 0.1813, 0.9255], ["S", "4e", 0.2822, 0.7032, 0.9485], ["S", "4e", 0.406, 0.0152, 0.767]], "relaxed_in": "r²SCAN", "starting_structure": "a calculated one from the Alexandria database"}, "values": {"bulk_modulus_GPa": 33.3, "shear_modulus_GPa": 16.6, "young_modulus_GPa": 42.6, "poisson_ratio": 0.29, "elastically_stable": true, "elastic_constants_GPa": {"C11": 56.3, "C12": 23.7, "C13": 20.4, "C22": 58.4, "C23": 28.5, "C33": 44.0, "C44": 20.3, "C55": 17.1, "C66": 20.8, "C15": 1.0, "C25": -2.5, "C35": 4.3, "C46": 2.9}, "density_g_per_cm3": 2.98, "hydrostatic_bulk_modulus_GPa": 32.8, "bulk_modulus_bounds_GPa": [32.8, 33.8], "shear_modulus_bounds_GPa": [15.7, 17.4], "universal_anisotropy_index": 0.55, "bulk_over_shear_modulus": 2.01, "young_moduli_along_x_y_z_GPa": [44.1, 36.1, 26.9], "linear_compressibilities_along_x_y_z_per_TPa": [10.1, 5.71, 14.7], "longitudinal_sound_speed_km_per_s": 4.31, "transverse_sound_speed_km_per_s": 2.36, "mean_sound_speed_km_per_s": 2.63, "debye_temperature_K": 273, "minimum_lattice_thermal_conductivity_W_per_m_K": 0.61}, "ground_state": {"method": "r²SCAN", "program": "dft", "energy_above_hull_meV_per_atom": 53, "magnetic_order": "none"}, "run_times": {"this_property": ["r²SCAN relaxation in a fixed cell for the elastic constants, 9 runs (20 atoms, 48 k-points): from 9 s (1 step) to 25 s (6 steps) on 16 vCPUs (AMD EPYC), summing to 3.0 min."]}}